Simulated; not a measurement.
{"formula": "Sn2OBr2", "space_group": "C2/m", "property": "band gap", "method": {"name": "HSE06, without phonons or spin–orbit coupling, but for the values that name the coupling", "program": "dft", "known_error": "In our tests on 31 oxides and halides of Zn, Cd, Ga, In, Ge, Sn or Sb, HSE06's gap was nearly always narrower than the measured one, by 0.55 eV on average."}, "notes": ["HSE06's band edges were sought on its k-mesh, at points where the ground state's bands lie at or near their edges, and where its own levels pointed to a narrower gap. So a place that symmetry doesn't fix is usually taken from those bands, and is only rough.", "The change that spin–orbit coupling makes to the gap is from HSE06 made self-consistent with it.", "Coordinates of k are in the reciprocal axes of the conventional cell."], "values": {"band_gap_eV": 2.09, "gap_type": "indirect", "valence_top_at": "zone-boundary point k = (0.5, 0.5, −0.5)", "conduction_bottom_at": "near k = (0, 0.44, 0)", "least_direct_gap_eV": 2.27, "least_direct_gap_at": "zone-boundary point k = (0.5, 0.5, −0.5)", "band_gap_with_spin_orbit_eV": 2.06, "least_direct_gap_with_spin_orbit_eV": 2.24}, "structure": {"cell": {"a": 12.155, "b": 6.031, "c": 9.012, "beta": 124.36}, "sites": [["Sn", "4i", 0.062, 0, 0.3743], ["Sn", "4i", 0.313, 0, 0.8743], ["O", "4i", 0.1228, 0, 0.6469], ["Br", "4i", 0.1956, 0, 0.0849], ["Br", "4i", 0.4024, 0, 0.6156]], "relaxed_in": "r²SCAN+rVV10", "starting_structure": "a calculated one from the Alexandria database"}, "ground_state": {"method": "r²SCAN+rVV10", "program": "dft", "energy_above_hull_meV_per_atom": 33, "band_gap_eV": 1.67, "band_gap_with_spin_orbit_eV": 1.65, "magnetic_order": "none"}, "run_times": {"this_property": ["HSE06 single point with band energies, 2 runs (10 atoms): 9 s (18 k-points, bands at 2 k-points) and 17 s (45 k-points, bands at 3 k-points) on 16 vCPUs (Intel Xeon).", "HSE06+SOC single point with band energies (10 atoms, 18 k-points, bands at 2 k-points): 75 s on 16 vCPUs (Intel Xeon).", "Together these used 27 vCPU-minutes."]}}